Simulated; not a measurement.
{"material": "amorphous Sn₀.₆Si₀.₄O₂ on GaN", "family": "amorphous insulators on GaN and silicon carbide", "design": {"channel": "GaN", "host": "Sn", "guest": "Si", "share": 0.4, "nitrogen": 0}, "what": "band alignment of amorphous Sn₀.₆Si₀.₄O₂ on GaN(0001)", "method": "The line-up is the mean of 10 stacks in r²SCAN, and the insulator's edges are the median of 6 vibrating cells in dielectric-dependent PBE0. All were quenched with the learned potential PET-MAD. The channel's edges are HSE06's, with spin–orbit coupling. The code is our DFT code, but for the channel's lattice and spin–orbit shift and the permittivity, which are VASP's. The interfaces are abrupt, with no interlayer. A stack has a gap if r²SCAN gives it over 0.3 eV at its one k-point. The others are averaged in, and the barriers are unsound if they are the majority. The optical permittivity is from r²SCAN in VASP.", "check_against_measurements": {"summary": "Barriers for holes were compared with 18 photoemission values from three groups, mostly of simple oxides on GaN. A change of insulator within one group's values was 0.63 eV off, against 1.03 eV for predicting no change, but among the metal oxides alone it was hardly better than predicting no change. Barriers for electrons failed the same check (1.6 eV off, no better than no change), and oxynitrides, the interface's own dipole and the other properties are unchecked.", "properties": {"barrier for holes": {"bar": "missed, with an error in a change of 0.63 eV, where 0.5 was allowed and predicting no change gives 1.03", "least_change_taken_as_resolved": "0.65 eV"}}, "failed": {"barrier for electrons": "an error in a change of 1.63 eV, against a bar of 0.50 and 1.60 for predicting no change"}}, "known_limit": "Against 12 measured cases on GaN and SiC, ten of this method's conduction edges were within about 0.8 eV, as often high as low. MgO's was about 3 eV too low, and that of an oxide of Al and Ti 1.5 eV too high. So a change in the barrier for electrons between insulators was no better than predicting none.", "caveats": ["By our own rule, a cell is partly crystallised if its cations' strongest Bragg peak is over half a perfect crystal's. Glassy ones have 0.15 to 0.4 of it, and some lie between.", "The hybrid's gaps of these glasses can miss those of real films by about 2 eV either way. Silica's is 9.9 eV against a measured 8.9 (Afanas'ev and Stesmans, 2000), and MgO's barriers on GaN are 2.3 eV for holes and 0.1 for electrons, against a measured 1.2 and 2.8 (Supardan and colleagues, 2019)."], "percent_of_stacks_with_a_gap": 100.0, "channel_gap_ev": 3.154, "values": {"electron_barrier_ev": -0.202, "hole_barrier_ev": 1.833, "insulator_gap_ev": 4.785, "density_g_cm3": 4.231, "optical_permittivity": 2.937}, "standard_errors_of_sampling": {"electron_barrier_ev": 0.091, "hole_barrier_ev": 0.121, "insulator_gap_ev": 0.128, "density_g_cm3": 0.084, "optical_permittivity": 0.053}, "partly_crystallised_but_counted_with_the_rest": {"stacks": "0 of 10", "cells_of_the_glass": "0 of 6"}, "definitions": "The barrier for holes is the channel's valence edge less the insulator's, and that for electrons is the insulator's conduction edge less the channel's. By our own rule, the glass's valence edge passes over one filled level for every 20 anions, which in oxides usually puts it 0.2 to 0.7 eV under the highest, and with nitrogen can put it further. Its conduction edge passes over up to as many empty levels that are spread over fewer than ten atoms.", "run_times": ["r²SCAN and HSE06 on the channel's crystal in our DFT code (4 atoms): 11 s on 16 vCPUs (Intel Xeon).", "melt, quench and vibrations of the glass with PET-MAD, 6 runs (111 atoms): 2,092 to 2,720 s each on 4 vCPUs (AMD EPYC).", "r²SCAN relaxation of the glass in our DFT code, 6 runs (111 atoms): 182 to 500 s each on 16 vCPUs (AMD EPYC, Intel Xeon).", "levels of the glass in our DFT code, once with HSE06 and twice with dielectric-dependent PBE0, 6 runs (111 atoms): 338 to 710 s each on 16 vCPUs (AMD EPYC, Intel Xeon).", "melt and quench of the insulator on the channel with PET-MAD, 10 runs (297 atoms): 666 to 2,923 s each on 16 vCPUs (AMD EPYC, Intel Xeon).", "r²SCAN relaxation of the stack in our DFT code, 10 runs (387 atoms): 395 to 970 s each on 16 vCPUs (AMD EPYC, Intel Xeon)."]}